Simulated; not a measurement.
{"property": "binding of a point defect to a dislocation", "host": "Si", "host_structure": "diamond-cubic", "dislocation": "90° Shockley partial", "burgers_vector": "1/6⟨112⟩, 2.22 Å long", "line": "⟨110⟩", "glide_plane": "{111}", "form": "glide set, with the single-period reconstruction, which in r²SCAN lies 0.06 eV/Å above the lowest form found", "defect": "interstitial Ni", "series": ["Interstitials at the 90° Shockley partial (single period) in Si, by defect", "Interstitial Ni at the dislocations of Si, by dislocation", "Interstitial Ni at the 90° Shockley partial (single period) in diamond-cubic elements, by host"], "definition": "The defect's energy in the perfect crystal less that at its best place found at the core, each over the same cell without it, so that a positive value means attraction. The defect is defined by the atoms added and removed, and may take any shape. The main value has the Fermi level at the middle of each method's own gap, and on each side the charge that HSE06 makes stable there, among those found. The cores' own bands keep their filling.", "cell": "A periodic cell of 576 atoms, 15.4 Å long along the line, has two straight dislocations of opposite sign, joined by a ribbon of intrinsic stacking fault. Each lies 19 Å from the nearest other, and the cell was strained to cancel its mean stress, except along the line. One dislocation takes the defect.", "method": "Plane-wave PAW DFT in our DFT code, at 0 K, with no vibrations or spin–orbit coupling. Every run has a cutoff of 330 eV (the middle of its fade, and below the program's default for many elements) and Gaussian smearing of 0.01 eV. r²SCAN relaxed the structures, at its own lattice. The values in HSE06 and a dielectric-dependent r²SCAN hybrid (8.5% exact exchange, which is 1/ε∞ in r²SCAN) are single points on those. Each supercell's energy follows our DFT code's search for lower electronic states, magnetic ones included. The reference is a perfect supercell of 576 atoms with the same length along the line. Forces are under 0.02 eV/Å, at the k-point (¼, ¼, ¼). Charged cells have Kumagai and Oba's correction, with r²SCAN's static permittivity (a mean of 11.7), and the two cells are aligned by the potential at the atoms farthest from the cores. A charge counts only where our own test finds its carriers bound to the defect, and not spread through the cell or along a core. A carrier that only a hybrid's own relaxation would trap is missed.", "search": "At the core the learned potential PET-OMat made 96 relaxations, from unlike hollows and other places and from random leaps. At each charge of the main search another learned potential relaxed 76 starts. In 40 more in all, the interstitial had changed places with a near atom. DFT relaxed 10 structures: the lowest of those, and at other charges its own lowest. The perfect crystal was searched likewise, with 4 in DFT.", "known_errors": "This kind of calculation missed its small check against measurements. In Si, r²SCAN binds neutral O 44% and neutral B 90% more strongly than measured, and neutral Au 53% more weakly, though measurements average over sites. A weaker check of sites, mostly against images of nitride alloys, passed with 9 of 10: in eight cases in GaN, AlN and diamond (four from one experiment) r²SCAN puts the solute on the observed side of the core, as its size alone would, and in GaN it picks the dislocation that gathers more Al, but not the one that gathers more Mg. Binding energies in other hosts, and the charge levels, are unchecked. In 15 repeats, a cell with 1.8 times the atoms changed r²SCAN's binding by 0.025 eV (3%) on average, and by up to 0.08 eV (20%) for a charged dopant in GaAs. In 5, a longer line changed it by 0.016 eV (1%) on average. In 29 random cases, two searches from different seeds, one twice as wide and neither with exchanges of atoms, gave main values within 0.05 eV in 25. For a vacancy and an interstitial in SiC they differed by 0.6 and 0.7 eV (19 and 66%). In 6 cases the energy at some charge differed by over 0.1 eV, so the other charges and the levels are less sure. On 67 bindings in 14 semiconductors, r²SCAN in VASP differed by 0.024 eV (2%) on average, and at most by 0.18 eV (43%), for Cu in InP. That leaves out five in which VASP ended in another spin state, and those in which it gave no value. In 58 tests of r²SCAN, PBEsol and RPBE on small cells, these settings gave forces within 0.5% of those at 600 eV with the default cores.", "doubts": ["Some of these results are doubtful; see the notes after them."], "charge": {"at_the_core": 0, "in_the_perfect_crystal": 0}, "binding_energy_eV": {"r²SCAN": 0.66, "HSE06": 0.61, "dielectric-dependent r²SCAN hybrid": 0.66}, "agreement": "All find attraction. They span 0.05 eV, or 8% of their mean size.", "by_charge": {"+2": {"r²SCAN at the core": "leaves holes in a band", "r²SCAN in the perfect crystal": "leaves holes in a band"}, "+1": {"r²SCAN at the core": "leaves holes in a band", "r²SCAN in the perfect crystal": "not calculated"}, "0": {"r²SCAN at the core": "6 Si at 2.22–2.53 Å, 0.0 μB", "r²SCAN in the perfect crystal": "6 Si at 2.29–2.36 Å, 0.0 μB", "binding_eV": {"r²SCAN": 0.66, "HSE06": 0.61}}}, "charge_levels": {"about": "Transitions between the charges that count, in eV above the perfect crystal's valence edge, so with no shallow, hydrogen-like ones. HSE06 has only the charges that r²SCAN makes stable, or nearly so, in or near its gap, at the core or in the crystal. The core's are given only within the window in which the clean core stays neutral, as judged by the clean array's bands and by opening a bond to trap two carriers.", "r²SCAN": {"crystal's_gap": 0.77, "in_the_perfect_crystal": "none found", "window": [0.08, 0.59], "at_the_core": "none found", "binding_eV_with_the_Fermi_level_at_the_window's_ends": [0.66, 0.66]}, "HSE06": {"crystal's_gap": 1.15, "in_the_perfect_crystal": "none found", "window": [0.1, 0.98], "at_the_core": "none found", "binding_eV_with_the_Fermi_level_at_the_window's_ends": [0.61, 0.61]}}, "by_place": {"about": "r²SCAN's binding at each unlike place that it relaxed, with the charge 0 there and in the perfect crystal.", "columns": ["x from the core's middle (Å)", "y", "the clean site's volume (% over the crystal's)", "nearest atoms", "binding (eV)"], "rows": [[1.5, 1.5, 2.7, "6 Si at 2.22–2.53 Å", 0.66], [2.7, -1.6, -1.6, "7 Si at 2.18–2.51 Å", 0.64], [0.1, 1.1, 2.1, "7 Si at 2.32–2.63 Å", 0.5], [-0.6, -1.5, -1.7, "8 Si at 2.25–2.63 Å", 0.46], [3.7, 1.5, 1.7, "5 Si at 2.23–2.46 Å", 0.26]]}, "structures_in_r²SCAN": {"about": "Of the main states. Atoms are given in Å from the guest, with z along the line, and at the core y normal to {111}. The crystal's nearest neighbours are 2.36 Å apart. An interstitial's clean site is the six nearest atoms of the clean cell. A Löwdin charge depends on its basis, and suits only a comparison of the two places.", "clean_core": {"period_ang": 3.85, "in_7.70_ang_of_line": {"rings_of_3_4_5_or_7_atoms": {"5": 2, "7": 6}, "atoms_without_their_four_usual_neighbours": {}}, "shortest_and_longest_bonds_ang": {"Si–Si": [2.31, 2.45]}, "least_and_greatest_bond_angle_deg": [97, 134]}, "at_the_core": {"ang_from_the_core's_middle": 2.2, "side": "away from the extra half-plane (stretched)", "clean_site's_Voronoi_volume_percent_over_the_crystal's": 2.7, "electron's_potential_energy_at_the_clean_site_over_the_far_atoms'_eV": -0.18, "nearest_atoms": "6 Si at 2.22–2.53 Å", "host_atoms_that_moved_over_0.3_bonds": 0, "Lowdin_charge_e": 0.51, "moment_added_to_the_cell_muB": 0.0, "atoms": ["Ni 0.00 0.00 0.00", "Si -0.38 -2.15 0.39", "Si 0.79 -1.16 -1.76", "Si -0.99 2.01 -0.21", "Si 0.37 1.27 1.84", "Si 0.34 1.22 -2.07", "Si 0.71 -1.11 2.15", "Si -3.28 1.22 -0.36", "Si -2.63 -2.09 1.23", "Si 2.58 2.10 1.80", "Si -3.59 -1.13 -0.65", "Si 2.55 2.09 -2.07", "Si 3.72 1.31 -0.13", "Si 2.98 -1.87 1.96", "Si 3.04 -1.88 -1.89", "Si -0.31 -2.04 -3.56", "Si 4.06 -1.04 0.03", "Si -2.57 -2.06 -2.64"]}, "in_the_perfect_crystal": {"nearest_atoms": "6 Si at 2.29–2.36 Å", "host_atoms_that_moved_over_0.3_bonds": 0, "Lowdin_charge_e": 0.51, "moment_added_to_the_cell_muB": 0.0, "relaxation_volume_from_the_cell's_pressure_ang3": 4.3, "atoms": ["Ni 0.00 0.00 0.00", "Si -0.86 2.12 0.00", "Si 0.28 -1.11 1.98", "Si 0.28 -1.11 -1.98", "Si 1.42 -1.88 0.00", "Si 0.30 1.30 1.94", "Si 0.30 1.30 -1.94", "Si -3.03 -1.07 0.00", "Si -1.95 -1.88 1.94", "Si -3.07 1.29 0.00", "Si -1.95 -1.88 -1.94", "Si 2.52 2.07 1.93", "Si 2.52 2.07 -1.93", "Si 3.64 -1.08 0.00", "Si 3.62 1.28 0.00"]}}, "notes_on_the_results": {"doubts": ["With the guest taken out again, the dislocation relaxed up to 0.42 eV below the clean cell in r²SCAN. In every method such a fall is taken off the binding of each state whose core has changed in that way, which the main one's hasn't. A state that is only about halfway there is unsure by the whole fall, and a level includes any difference between its two charges' falls."]}, "run_times": ["r²SCAN relaxation of the host alone in the dipole's cell, with a search for lower electronic states, in our DFT code (576 atoms): 340 s on 32 vCPUs (AMD EPYC).", "a search of a defect's sites and shapes, with the learned potential PET-OMat, 2 runs (576 atoms): 174 to 313 s each on 16 vCPUs (AMD EPYC, Intel Xeon).", "r²SCAN relaxation of the defect in the dipole's cell, with a search for lower electronic states, in our DFT code, 10 runs (577 atoms): 36 to 64 s each on one H100.", "relaxations with a learned potential, and not DFT, 9 runs (577 atoms): 5 to 15 s each on one shared H100.", "r²SCAN relaxation of the host after the guest has left, in the dipole's cell, with a search for lower electronic states, in our DFT code (576 atoms): 26 s on one H100.", "HSE06 single point of the defect in the dipole's cell, with a search for lower electronic states, in our DFT code (577 atoms): 62 s on one H100.", "HSE06 single point of the host alone in the dipole's cell, with a search for lower electronic states, in our DFT code (576 atoms): 47 s on one H200.", "r²SCAN relaxation of carriers that the clean core traps, in the dipole's cell, with a search for lower electronic states, in our DFT code, 2 runs (576 atoms): 328 to 1,663 s each on 32 vCPUs (AMD EPYC).", "dielectric-dependent r²SCAN hybrid single point of the defect in the dipole's cell, with a search for lower electronic states, in our DFT code (577 atoms): 78 s on one H100.", "dielectric-dependent r²SCAN hybrid single point of the host alone in the dipole's cell, with a search for lower electronic states, in our DFT code (576 atoms): 59 s on one H200.", "r²SCAN relaxation of the host alone in the perfect supercell, with a search for lower electronic states, in our DFT code (576 atoms): 321 s on 32 vCPUs (AMD EPYC).", "r²SCAN relaxation of the defect in the perfect supercell, with a search for lower electronic states, in our DFT code, 4 runs (577 atoms): 494 to 1,187 s each on 32 vCPUs (AMD EPYC).", "HSE06 single point of the defect in the perfect supercell, with a search for lower electronic states, in our DFT code (577 atoms): 60 s on one H200.", "HSE06 single point of the host alone in the perfect supercell, with a search for lower electronic states, in our DFT code (576 atoms): 47 s on one H100.", "dielectric-dependent r²SCAN hybrid single point of the defect in the perfect supercell, with a search for lower electronic states, in our DFT code (577 atoms): 72 s on one H200.", "dielectric-dependent r²SCAN hybrid single point of the host alone in the perfect supercell, with a search for lower electronic states, in our DFT code (576 atoms): 56 s on one H200."]}